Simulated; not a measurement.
{"defect": "a dangling bond on O, backed by three Hf", "passivant": "H", "place": "1.5 Å into the amorphous HfO₂ from interface 2, monolayer MoS₂ over amorphous HfO₂", "stack": "amorphous HfO₂ on monolayer MoS₂", "series": ["one dangling bond's passivants (at H196, a dangling bond on O, backed by three Hf) in a stack of amorphous HfO₂ on monolayer MoS₂, by the passivant", "H on the dangling bonds in a stack of amorphous HfO₂ on monolayer MoS₂", "H, at the dangling bond that H196 leaves in a stack of amorphous HfO₂ on monolayer MoS₂, and in stacks of the same bonding, by the sheet's metal"], "model": "The clean cell has 198 atoms and is 12.7 × 11.0 Å in the plane. It repeats 6 Å of monolayer MoS₂ and 13 Å of amorphous HfO₂, with no vacuum. The periodic stack alternates unstrained monolayer MoS₂ with amorphous HfO₂, whose outermost O atoms are 11 Å apart, across van der Waals gaps. One S atom has a weak bond of 2.9 Å to an exposed Hf. The oxide's faces have 2.9 hydroxyl groups per nm². The oxide was melted and quenched alone, between flat walls, on the learned potential NEP89, and then annealed on the learned potential PET-MAD, while a restraint kept the film from polarising along the normal. This one was chosen from 8 that r²SCAN+rVV10 relaxed, by their energies, gaps, built-in fields and odd coordinations. r²SCAN+rVV10 aged it by keeping whichever of 252 local disturbances lowered it without ordering the glass further, and relaxed its atoms and its period. It is one model of many possible local structures.", "method": "Plane-wave PAW DFT in our DFT code, with waves that fade out about a cutoff of 510 eV and end at 561, the one k-point (¼, ¼, ¼) and 0.01 eV of Gaussian smearing. The meta-GGA r²SCAN and the screened hybrid HSE06 each relaxed all the atoms, at a fixed lattice. In this stack r²SCAN has rVV10 and HSE06 has D3(BJ), and the others have no dispersion. In the model that corrects for periodic images, the sheet has its bulk crystal's permittivities over one layer's spacing, and a further 0.6 Å of vacuum, with smoothed edges, parts it from the insulator on each side. That width was fitted to the far atoms' potentials in 58 charged states of such stacks with glasses, and in five with h-BN. The learned potential PET-MAD, which knows no charge, relaxed 10 starts of the bare defect and 12 with the passivant, and proposed their forms. Rough neutral single points, and then the relaxed states' orbitals, suggested which charges could be stable with the Fermi level between about -0.9 and 3.7 eV on HSE06's scale below. No charge past ±4 was tried, nor past ±2 in a cell that differs from the clean one only by an O atom or an added H. r²SCAN relaxed the likeliest forms, and any that were built by rule, with the charge +1, 0 or −1 when bare and +4, +3, +1 or 0 with the passivant. In each charge that the passivated one held, it also relaxed any new form among the lowest two that another learned potential found from those forms and 32 or more distortions. HSE06 relaxed the lowest of them, and further starts. Each charge's lowest state was then solved again with a free spin and a search for lower electronic states. A charge counts only if it stays at the defect, and its periodic images are removed by this study's own solution of Komsa and Pasquarello's model for layered dielectrics. The single points are only of the charges that HSE06 holds. So small a cell can't show a shallow level. A layer's band edges are calculated apart, in the same functional on a k-mesh, and lined up by the potential at its inner atoms. They are the bulk material's, and lack a thin layer's confinement, though a monolayer's are those of the lone sheet. A crystal's have r²SCAN's shift from spin–orbit coupling, which nothing else has, and a glass's lie in the tails of its bands. No energy has vibrations or temperature.", "known_errors": "Against 10 measured activation energies of H₂'s reaction with dangling bonds and of the H's loss, with zero-point terms, HSE06 was 0.35 eV off on average (16% of their size). That missed our marks, but beat predicting no change between like cases. The others' mean misses were: HISS 0.36 eV (17%), r²SCAN 0.39 eV (18%). At the Si and Ge of a channel, its barriers counted from H₂ in the gas were on average 0.33 eV too low (21%), and its energies to free an H atom 0.48 eV too high (18%). Some of the measured barriers count from H₂ dissolved in the oxide, which could move that first error by 0.1 eV (6%) either way. Those are all in Si, SiGe, SiC or SiO₂, and no other material's, passivant's or step's energy was checked. r²SCAN's anharmonic X–H stretches were on average 2.6% from 12 measured ones, some of them on free surfaces. That failed our check, as it did no better between like cases than predicting no change. Against 10 measured levels of dangling bonds at Si and SiC under SiO₂, HSE06 was 0.58 eV off on average (28% of the gap). That failed our check, as it did no better between like cases than predicting no change. On Si its +1/0 levels were on average 0.31 eV too low (28%), and its 0/−1 levels 0.13 eV too high (12%). On SiC those of a C adatom over a second-layer C, which may not be the measured centre, were 2.01 eV too high (62%). Against 46 measured levels of main-group defects in bulk crystals, placed in the middle of such stacks' channels, HSE06 gave a value for 43, and was 0.13 eV off on average (7% of the gap). That missed our marks, but beat predicting no change between like cases. Against 24 measured levels of transition metals placed likewise, HSE06 was 0.18 eV off on average (13% of the gap). That passed our check. Against 9 measured levels in insulators, which are less surely assigned, HSE06 gave a value for 7, and was 0.54 eV off on average (8% of the insulator's calculated gap), mostly too low. That missed our marks, but beat predicting no change between like cases. Against 36 measured valence offsets at insulators, HSE06 was 0.73 eV off on average (36% of their size), mostly too low. That missed our marks, but beat predicting no change between like cases. HSE06's isotropic hyperfine couplings were a median of 22% from 9 measured ones. That missed our marks, but beat predicting no change between like cases. A 4×4 k-mesh moved r²SCAN's formation energies of seven defects by up to 0.03 eV (about 1%) in a stack on Si that is 12 Å wide, and a Si vacancy's by 0.18 eV (about 5%) in one of 11 Å. The search for forms had one round unless the method says two, and it can miss a lower one, above all in a glass. After one round, a harder search put some charge over 0.1 eV lower in r²SCAN in 18 of 70 random defects, by 0.55 eV on average (19% of those formation energies) and up to 1.3. After two, a third round did so in 8 of 50 others, by 0.47 eV on average (23% of those formation energies) and up to 1.0. A state with fewer than two unpaired electrons had our DFT code's light search for lower electronic states, and its standard one lowered none of 180 such states. In 139 defects, VASP's r²SCAN levels on the same structures differed by 0.02 eV on average (0.8% of the first layer's HSE06 gap). In 73 cases drawn at random, a wider search from another seed found a passivated form over 0.1 eV lower in r²SCAN for 21, by up to 3.44 eV (74% of its binding energy). In 69 cases, VASP's r²SCAN binding energy on the same structures differed by 0.03 eV on average (0.5%).", "notes": ["The passivated site is the clean stack's own, which was built round this H.", "In each charge the search preferred forms in which the passivant stays as a cap on that atom. One with other bonds can be lower.", "The lone interstitial: In HSE06's charge +1 it brings the new bond O119–H199.", "Where a charge has rebonded, that goes into its binding and reaction energies too.", "Bare: In HSE06's charge +1 every held start rebonded, so that the defect left the site at which it was made, or spread into the glass. A level to a charge that stayed includes that rearrangement, which needn't be undone when the carrier returns.", "Bare: The defect may have further levels in its own layer's wider gap, since a charge whose orbital lies in the bands of monolayer MoS₂ can't be kept on it here.", "With the passivant: Other charges were tried only in r²SCAN, which gave none that HSE06 took up. This cell can't show a shallow level.", "With the passivant: The defect may have further levels in its own layer's wider gap, since a charge whose orbital lies in the bands of monolayer MoS₂ can't be kept on it here."], "conventions": "Edges, levels and orbitals count from each functional's own valence edge of monolayer MoS₂, where that layer comes nearest to the bare defect, though a lone interstitial inside that layer counts from the edge at its own place. A built-in field makes that edge vary with depth, which moves any energy that changes the charge. A binding energy is what it takes to remove the passivant, and a reaction energy is negative where passivation gives energy off. An energy at an edge or at mid-gap has the Fermi level there in monolayer MoS₂, and each defect in its lowest held charge. Atoms keep their numbers in the clean stack, added ones follow those, and z runs across the layers. Each near atom is at its periodic image nearest the defect, so a bond may cross the cell's edge. An IAO charge is an atom's charge in our DFT code's intrinsic atomic orbitals.", "band_edges_eV": {"HSE06": {"monolayer MoS₂": {"valence": 0.0, "conduction": 2.12}, "amorphous HfO₂": {"valence": -0.9, "conduction": 4.65}}, "HISS": {"monolayer MoS₂": {"valence": 0.0, "conduction": 2.14}, "amorphous HfO₂": {"valence": -1.32, "conduction": 5.03}}, "TASK": {"monolayer MoS₂": {"valence": 0.0, "conduction": 1.76}, "amorphous HfO₂": {"valence": -0.41, "conduction": 4.91}}, "r²SCAN": {"monolayer MoS₂": {"valence": 0.0, "conduction": 1.73}, "amorphous HfO₂": {"valence": -0.49, "conduction": 3.92}}}, "binding_energy_eV": {"against a free H atom": {"with both in charge 0": {"HSE06": 5.0, "HISS": 5.09, "r²SCAN": 4.82}, "at the valence edge": {"HSE06": 4.18, "HISS": 4.18, "r²SCAN": 4.59}, "at mid-gap": {"HSE06": 4.3, "HISS": 4.42, "r²SCAN": 4.06}, "at the conduction edge": {"HSE06": 3.24, "HISS": 3.35, "r²SCAN": 3.2}}, "against interstitial H, as found at one place 5.4 Å into the amorphous HfO₂": {"at the valence edge, where HSE06 gives that the charge +1": {"HSE06": -0.77, "r²SCAN": 0.07}, "at mid-gap, where HSE06 gives that the charge +1": {"HSE06": 0.41, "r²SCAN": 0.41}, "at the conduction edge, where HSE06 gives that the charge +1": {"HSE06": 0.41, "r²SCAN": 0.41}}}, "reaction_energy_at_mid-gap_eV": {"exchanging atoms with H₂ molecules": {"HSE06": -2.04, "HISS": -2.16, "r²SCAN": -1.73}}, "effect on the gap of monolayer MoS₂": {"bare, it has a deep level in the gap, with a charge that has rebonded; with the passivant, it is neutral across the gap": ["HSE06", "HISS", "r²SCAN"]}, "lowest_held_charges_as_the_Fermi_level_rises_through_that_gap": {"bare": {"HSE06": ["+1", "−1"], "HISS": ["+1", "−1"], "TASK": ["+1", "−1"], "r²SCAN": ["+1", "−1"]}, "passivated": {"HSE06": ["0"], "HISS": ["0"], "r²SCAN": ["0"]}}, "charge_transition_levels_eV": {"bare": {"+1/0, which are never the lowest together in HSE06": {"HSE06": 0.82, "HISS": 0.91, "TASK": 0.35, "r²SCAN": 0.23}, "+1/−1": {"HSE06": 0.59, "HISS": 0.66, "TASK": 0.24, "r²SCAN": 0.17}, "0/−1, which are never the lowest together in HSE06": {"HSE06": 0.37, "HISS": 0.4, "TASK": 0.12, "r²SCAN": 0.11}}, "passivated": "No deep level was found."}, "agreement_of_the_functionals": {"spread_of_the_binding_energy_at_mid-gap": "0.36 eV, or 8% of HSE06's binding energy", "all_give_the_reaction_with_the_elements_one_sign": true, "all_give_one_effect_on_the_gap": true}, "bare_at_mid-gap_in_HSE06": [{"charge": "−1", "net_spin_moment_mu_B": 0, "atoms": [{"atom": "O189", "bonds_angstrom": {"Hf81": 2.069, "Hf82": 2.149, "Hf49": 2.237}, "bond_angles_degrees": [90.1, 100.3, 106.1], "iao_charge": -0.82, "iao_charge_in_the_clean_stack": -0.79}], "largest_move_of_a_host_atom_angstrom": {"within 5 Å": 0.24, "beyond": 0.11}, "localised_orbitals": [{"eV": -0.6, "spin": "both", "filling": 1.0, "share_on_the_near_atoms": 0.61, "largest_shares": {"O189": 0.24, "O131": 0.18, "O136": 0.07, "O146": 0.05}}], "included_correction_for_periodic_images_eV": 0.05}], "passivated_in_HSE06": [{"charge": "0", "net_spin_moment_mu_B": 0, "atoms": [{"atom": "O189", "bonds_angstrom": {"H196": 0.958, "Hf81": 2.167, "Hf82": 2.281, "Hf49": 2.607}, "bond_angles_degrees": [87.5, 92.5, 99.2, 120.1, 122.9, 125.6], "iao_charge": -0.79, "iao_charge_in_the_clean_stack": -0.79}, {"atom": "H196", "bonds_angstrom": {"O189": 0.958}, "iao_charge": 0.36, "iao_charge_in_the_clean_stack": 0.36}], "distances_across_the_defect_angstrom": {"O189–H196": 0.96}, "largest_move_of_a_host_atom_angstrom": {"within 5 Å": 0.01, "beyond": 0.01}, "included_correction_for_periodic_images_eV": 0.0, "near_atoms_angstrom": {"H196": [-0.05, -0.06, 0.47], "O189": [0.05, 0.06, -0.47], "Hf81": [1.23, -1.35, -1.62], "Hf82": [1.31, 1.72, -1.39], "S47": [0.25, 1.16, 2.42], "O131": [-0.88, 2.06, -1.58], "O136": [2.68, -0.01, -0.81], "O97": [0.21, -2.81, -0.52], "Hf49": [-1.9, 0.45, -2.16], "O96": [-1.11, -1.51, -2.26], "O142": [1.01, 0.25, -2.86], "S37": [-1.35, -1.61, 2.4], "S44": [1.85, -1.62, 2.38], "O109": [-3.32, 1.0, -0.6], "H195": [-3.13, -1.6, 0.32], "H198": [0.58, -3.59, -0.11], "H197": [-3.14, 1.87, -0.25], "S40": [-2.93, 1.15, 2.43], "Mo45": [-1.34, 0.22, 3.94]}}], "hydrogen's_vibrations_in_r²SCAN": {"charge": "0", "stretches_with_only_that_bond's_atoms_moving_per_cm": [{"bond": "O189–H196", "length_angstrom": 0.962, "with_H": {"harmonic": 3774, "anharmonic_fundamental": 3585}, "with_D": {"harmonic": 2747, "anharmonic_fundamental": 2647}}], "harmonic_modes_of_its_H_with_all_other_atoms_held_per_cm": [452, 569, 3669], "their_zero_point_energy_eV": {"H": 0.291, "D": 0.206}}, "charges_tried_and_not_held_with_the_passivant": {"r²SCAN": {"+4": "a hole lay in the stack's own filled states, wholly or in part", "+3": "a hole lay in the stack's own filled states, wholly or in part", "+1": "the charge or a change of bonds went elsewhere in the stack"}}, "run_times": ["r²SCAN relaxation in our DFT code, 40 runs (197 to 199 atoms): 98 to 1,050 s each on 16 vCPUs (AMD EPYC, Intel Xeon).", "search of the defect's forms with the learned potential PET-MAD, 4 runs (197 to 199 atoms): 96 to 496 s each on 16 vCPUs (AMD EPYC).", "r²SCAN single point with a search for lower states in our DFT code, 6 runs (197 to 199 atoms): 205 to 454 s each on 16 vCPUs (AMD EPYC).", "r²SCAN rough single points on the proposed forms in our DFT code, 9 runs (197 to 199 atoms): 59 to 205 s each on 16 vCPUs (AMD EPYC, Intel Xeon).", "HSE06 relaxation in our DFT code, 8 runs (198 to 199 atoms): 401 to 5,177 s each on 16 vCPUs (AMD EPYC, AMD EPYC 9755, Intel Xeon).", "HSE06 single point with a search for lower states in our DFT code, 5 runs (197 to 199 atoms): 53 to 67 s each on one H200.", "HSE06 relaxation in our DFT code, 3 runs (197 atoms): 21 to 33 s each on one H200.", "HISS single point with a search for lower states in our DFT code, 3 runs (197 atoms): 68 to 92 s each on one H200.", "HISS single point with a search for lower states in our DFT code, 2 runs (198 atoms): 81 to 92 s each on one H100.", "TASK single point with a search for lower states in our DFT code, 4 runs (197 to 198 atoms): 255 to 525 s each on 16 vCPUs (AMD EPYC).", "r²SCAN relaxation in our DFT code, 8 runs (198 atoms): 13 to 44 s each on one H100.", "relaxations with a learned potential, and not DFT, 7 runs (198 to 199 atoms): 3 to 17 s each on one shared H100.", "r²SCAN single point with a search for lower states in our DFT code, 2 runs (198 to 199 atoms): 25 to 27 s each on one H100.", "HSE06 relaxation in our DFT code (198 atoms): 29 s on one H100.", "HSE06 single point with a search for lower states in our DFT code (198 atoms): 57 s on one H100.", "r²SCAN displacements of hydrogen in our DFT code (198 atoms): 833 s on 16 vCPUs (AMD EPYC 9755).", "HSE06 single point with a search for lower states in our DFT code (199 atoms): 1,641 s on 32 vCPUs (AMD EPYC)."]}